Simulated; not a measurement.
{"series": "On NiCl₂(10-14), one Ni atom takes one tfac after another", "what_changes": "their number", "about": "These values are gathered from the members' own records, and the series may have further members that aren't given here. A pair of members is compared in the methods that have both. The methods disagree on it if two put it in opposite orders, each by more than any stated margin, and it's otherwise too close to tell if one is within that margin. Signs are counted likewise. A percentage is null where the mean size is within the margin. Agreement between methods doesn't show that they're right.", "quantities": [{"quantity": "the energy to take up the last ligand from its acid, in eV", "methods_and_checks": ["A model of a step in thermal atomic layer etching. Materials and reagents are varied systematically, so this pair needn't be a known or workable etch. Each value is the energy of its equation's right side less the left, so a large positive one is a very unfavourable step. What isn't in square brackets is a gas. Each gas is the one written molecule, though some would condense or form dimers, as those of Al and Ga do strongly. Plane-wave PAW DFT, with no zero-point terms. Learned potentials proposed the structures, r²SCAN+rVV10 converged them, and any other method is a single point on those. RPBE has no dispersion term, so can put a state that dispersion binds, as it does a large adsorbed molecule, far too high. This sort missed our check against the temperatures at which chlorosilanes and TiCl₄ begin to etch fluoride powders, which tests only an order. Over 17 cases, the energy of an atom's whole removal from one flat face in r²SCAN+rVV10 put 28 of 38 like pairs (74%) in the measured order, where the mark was 75% and chance gives 50%. Those cases rest on seven slabs, and no other ligand or sort of surface was tested. With two or more ligands on the atom, one search alone can miss a far lower form. "], "members": [{"member": "1", "note": "[surface] + Htfac → [Ni with 1 tfac] + HCl. tfac is trifluoroacetylacetonate. HSE06-D3(BJ) is less sure here.", "r²SCAN+rVV10": 0.19, "HSE06-D3(BJ)": 0.32, "rev-vdW-DF2": 0.34, "RPBE": 0.89, "ωB97M-V": 0.1}, {"member": "2", "note": "[Ni with 1 tfac] + Htfac → [Ni with 2 tfac] + HCl. tfac is trifluoroacetylacetonate. HSE06-D3(BJ) is less sure here.", "r²SCAN+rVV10": 0.16, "HSE06-D3(BJ)": 0.37, "rev-vdW-DF2": 0.33, "RPBE": 1.01, "ωB97M-V": 0.1}], "agreement": {"margin": 0.03, "all methods but RPBE": {"on_each_member's_sign": {"agree": 2, "disagree": 0}, "on_each_pair's_order": {"agree": 0, "disagree": 0, "too_close_to_tell": 1}}, "all methods": {"on_each_member's_sign": {"agree": 2, "disagree": 0}, "on_each_pair's_order": {"agree": 0, "disagree": 0, "too_close_to_tell": 1}}, "HSE06-D3(BJ) against r²SCAN+rVV10": {"on_each_member's_sign": {"agree": 2, "disagree": 0}, "on_each_pair's_order": {"agree": 0, "disagree": 0, "too_close_to_tell": 1}, "mean_difference": 0.17, "mean_absolute_difference_as_percent_of_the_mean_size": 97.1, "mean_absolute_difference_in_changes_between_members_as_percent_of_their_mean_size": null}, "rev-vdW-DF2 against r²SCAN+rVV10": {"on_each_member's_sign": {"agree": 2, "disagree": 0}, "on_each_pair's_order": {"agree": 0, "disagree": 0, "too_close_to_tell": 1}, "mean_difference": 0.16, "mean_absolute_difference_as_percent_of_the_mean_size": 91.4, "mean_absolute_difference_in_changes_between_members_as_percent_of_their_mean_size": null}, "ωB97M-V against r²SCAN+rVV10": {"on_each_member's_sign": {"agree": 2, "disagree": 0}, "on_each_pair's_order": {"agree": 0, "disagree": 0, "too_close_to_tell": 1}, "mean_difference": -0.075, "mean_absolute_difference_as_percent_of_the_mean_size": 42.9, "mean_absolute_difference_in_changes_between_members_as_percent_of_their_mean_size": null}, "RPBE against r²SCAN+rVV10": {"on_each_member's_sign": {"agree": 2, "disagree": 0}, "on_each_pair's_order": {"agree": 0, "disagree": 0, "too_close_to_tell": 1}, "mean_difference": 0.775, "mean_absolute_difference_as_percent_of_the_mean_size": 442.9, "mean_absolute_difference_in_changes_between_members_as_percent_of_their_mean_size": null}}}, {"quantity": "the energy for the atom to leave with its ligands, in eV", "methods_and_checks": ["A model of a step in thermal atomic layer etching. Materials and reagents are varied systematically, so this pair needn't be a known or workable etch. Each value is the energy of its equation's right side less the left, so a large positive one is a very unfavourable step. What isn't in square brackets is a gas. Each gas is the one written molecule, though some would condense or form dimers, as those of Al and Ga do strongly. Plane-wave PAW DFT, with no zero-point terms. Learned potentials proposed the structures, r²SCAN+rVV10 converged them, and any other method is a single point on those. RPBE has no dispersion term, so can put a state that dispersion binds, as it does a large adsorbed molecule, far too high. This sort missed our check against the temperatures at which chlorosilanes and TiCl₄ begin to etch fluoride powders, which tests only an order. Over 17 cases, the energy of an atom's whole removal from one flat face in r²SCAN+rVV10 put 28 of 38 like pairs (74%) in the measured order, where the mark was 75% and chance gives 50%. Those cases rest on seven slabs, and no other ligand or sort of surface was tested. With two or more ligands on the atom, one search alone can miss a far lower form. "], "members": [{"member": "1", "note": "[Ni with 1 tfac] → [vacancy] + NiCl(tfac). HSE06-D3(BJ) is less sure here.", "r²SCAN+rVV10": 2.97, "HSE06-D3(BJ)": 2.77, "rev-vdW-DF2": 2.33, "RPBE": 0.55, "ωB97M-V": 3.07}, {"member": "2", "note": "[Ni with 2 tfac] → [vacancy] + Ni(tfac)₂. In r²SCAN+rVV10 another spin of Ni(tfac)₂ lies within 0.3 eV, which the other methods didn't calculate and may prefer. The Ni ion's spin changes, on which methods differ much. HSE06-D3(BJ) is less sure here.", "r²SCAN+rVV10": 2.3, "HSE06-D3(BJ)": 2.25, "rev-vdW-DF2": 1.15, "RPBE": -0.85, "ωB97M-V": 2.7}], "agreement": {"margin": 0.03, "all methods but RPBE": {"on_each_member's_sign": {"agree": 2, "disagree": 0}, "on_each_pair's_order": {"agree": 1, "disagree": 0}}, "all methods": {"on_each_member's_sign": {"agree": 1, "disagree": 1}, "on_each_pair's_order": {"agree": 1, "disagree": 0}}, "HSE06-D3(BJ) against r²SCAN+rVV10": {"on_each_member's_sign": {"agree": 2, "disagree": 0}, "on_each_pair's_order": {"agree": 1, "disagree": 0}, "mean_difference": -0.125, "mean_absolute_difference_as_percent_of_the_mean_size": 4.7, "mean_absolute_difference_in_changes_between_members_as_percent_of_their_mean_size": 22.4}, "rev-vdW-DF2 against r²SCAN+rVV10": {"on_each_member's_sign": {"agree": 2, "disagree": 0}, "on_each_pair's_order": {"agree": 1, "disagree": 0}, "mean_difference": -0.895, "mean_absolute_difference_as_percent_of_the_mean_size": 34.0, "mean_absolute_difference_in_changes_between_members_as_percent_of_their_mean_size": 76.1}, "ωB97M-V against r²SCAN+rVV10": {"on_each_member's_sign": {"agree": 2, "disagree": 0}, "on_each_pair's_order": {"agree": 1, "disagree": 0}, "mean_difference": 0.25, "mean_absolute_difference_as_percent_of_the_mean_size": 9.5, "mean_absolute_difference_in_changes_between_members_as_percent_of_their_mean_size": 44.8}, "RPBE against r²SCAN+rVV10": {"on_each_member's_sign": {"agree": 1, "disagree": 1}, "on_each_pair's_order": {"agree": 1, "disagree": 0}, "mean_difference": -2.79, "mean_absolute_difference_as_percent_of_the_mean_size": 105.7, "mean_absolute_difference_in_changes_between_members_as_percent_of_their_mean_size": 109.0}}}, {"quantity": "the energy of the whole removal from this site, in eV", "methods_and_checks": ["A model of a step in thermal atomic layer etching. Materials and reagents are varied systematically, so this pair needn't be a known or workable etch. Each value is the energy of its equation's right side less the left, so a large positive one is a very unfavourable step. What isn't in square brackets is a gas. Each gas is the one written molecule, though some would condense or form dimers, as those of Al and Ga do strongly. Plane-wave PAW DFT, with no zero-point terms. Learned potentials proposed the structures, r²SCAN+rVV10 converged them, and any other method is a single point on those. RPBE has no dispersion term, so can put a state that dispersion binds, as it does a large adsorbed molecule, far too high. This sort missed our check against the temperatures at which chlorosilanes and TiCl₄ begin to etch fluoride powders, which tests only an order. Over 17 cases, the energy of an atom's whole removal from one flat face in r²SCAN+rVV10 put 28 of 38 like pairs (74%) in the measured order, where the mark was 75% and chance gives 50%. Those cases rest on seven slabs, and no other ligand or sort of surface was tested. With two or more ligands on the atom, one search alone can miss a far lower form. "], "members": [{"member": "1", "note": "[surface] + Htfac → [vacancy] + NiCl(tfac) + HCl.", "r²SCAN+rVV10": 3.16, "HSE06-D3(BJ)": 3.08, "rev-vdW-DF2": 2.67, "RPBE": 1.44, "ωB97M-V": 3.17}, {"member": "2", "note": "[surface] + 2 Htfac → [vacancy] + Ni(tfac)₂ + 2 HCl. In r²SCAN+rVV10 another spin of Ni(tfac)₂ lies within 0.3 eV, which the other methods didn't calculate and may prefer. The Ni ion's spin changes, on which methods differ much.", "r²SCAN+rVV10": 2.65, "HSE06-D3(BJ)": 2.94, "rev-vdW-DF2": 1.82, "RPBE": 1.05, "ωB97M-V": 2.9}], "agreement": {"margin": 0.03, "all methods but RPBE": {"on_each_member's_sign": {"agree": 2, "disagree": 0}, "on_each_pair's_order": {"agree": 1, "disagree": 0}}, "all methods": {"on_each_member's_sign": {"agree": 2, "disagree": 0}, "on_each_pair's_order": {"agree": 1, "disagree": 0}}, "HSE06-D3(BJ) against r²SCAN+rVV10": {"on_each_member's_sign": {"agree": 2, "disagree": 0}, "on_each_pair's_order": {"agree": 1, "disagree": 0}, "mean_difference": 0.105, "mean_absolute_difference_as_percent_of_the_mean_size": 6.4, "mean_absolute_difference_in_changes_between_members_as_percent_of_their_mean_size": 72.5}, "rev-vdW-DF2 against r²SCAN+rVV10": {"on_each_member's_sign": {"agree": 2, "disagree": 0}, "on_each_pair's_order": {"agree": 1, "disagree": 0}, "mean_difference": -0.66, "mean_absolute_difference_as_percent_of_the_mean_size": 22.7, "mean_absolute_difference_in_changes_between_members_as_percent_of_their_mean_size": 66.7}, "ωB97M-V against r²SCAN+rVV10": {"on_each_member's_sign": {"agree": 2, "disagree": 0}, "on_each_pair's_order": {"agree": 1, "disagree": 0}, "mean_difference": 0.13, "mean_absolute_difference_as_percent_of_the_mean_size": 4.5, "mean_absolute_difference_in_changes_between_members_as_percent_of_their_mean_size": 47.1}, "RPBE against r²SCAN+rVV10": {"on_each_member's_sign": {"agree": 2, "disagree": 0}, "on_each_pair's_order": {"agree": 1, "disagree": 0}, "mean_difference": -1.66, "mean_absolute_difference_as_percent_of_the_mean_size": 57.1, "mean_absolute_difference_in_changes_between_members_as_percent_of_their_mean_size": 23.5}}}, {"quantity": "the energy of the whole removal from the bulk crystal, in eV", "methods_and_checks": ["A model of a step in thermal atomic layer etching. Materials and reagents are varied systematically, so this pair needn't be a known or workable etch. Each value is the energy of its equation's right side less the left, so a large positive one is a very unfavourable step. What isn't in square brackets is a gas. Each gas is the one written molecule, though some would condense or form dimers, as those of Al and Ga do strongly. Plane-wave PAW DFT, with no zero-point terms. Learned potentials proposed the structures, r²SCAN+rVV10 converged them, and any other method is a single point on those. RPBE has no dispersion term, so can put a state that dispersion binds, as it does a large adsorbed molecule, far too high. This sort missed our check against the temperatures at which chlorosilanes and TiCl₄ begin to etch fluoride powders, which tests only an order. Over 17 cases, the energy of an atom's whole removal from one flat face in r²SCAN+rVV10 put 28 of 38 like pairs (74%) in the measured order, where the mark was 75% and chance gives 50%. Those cases rest on seven slabs, and no other ligand or sort of surface was tested. With two or more ligands on the atom, one search alone can miss a far lower form. "], "members": [{"member": "1", "note": "[Ni's share of the crystal] + Htfac → NiCl(tfac) + HCl.", "r²SCAN+rVV10": 2.35, "HSE06-D3(BJ)": 2.34, "rev-vdW-DF2": 1.95, "RPBE": 0.94, "ωB97M-V": 2.33}, {"member": "2", "note": "[Ni's share of the crystal] + 2 Htfac → Ni(tfac)₂ + 2 HCl. In r²SCAN+rVV10 another spin of Ni(tfac)₂ lies within 0.3 eV, which the other methods didn't calculate and may prefer. The Ni ion's spin changes, on which methods differ much.", "r²SCAN+rVV10": 1.84, "HSE06-D3(BJ)": 2.2, "rev-vdW-DF2": 1.11, "RPBE": 0.55, "ωB97M-V": 2.06}], "agreement": {"margin": 0.03, "all methods but RPBE": {"on_each_member's_sign": {"agree": 2, "disagree": 0}, "on_each_pair's_order": {"agree": 1, "disagree": 0}}, "all methods": {"on_each_member's_sign": {"agree": 2, "disagree": 0}, "on_each_pair's_order": {"agree": 1, "disagree": 0}}, "HSE06-D3(BJ) against r²SCAN+rVV10": {"on_each_member's_sign": {"agree": 2, "disagree": 0}, "on_each_pair's_order": {"agree": 1, "disagree": 0}, "mean_difference": 0.175, "mean_absolute_difference_as_percent_of_the_mean_size": 8.8, "mean_absolute_difference_in_changes_between_members_as_percent_of_their_mean_size": 72.5}, "rev-vdW-DF2 against r²SCAN+rVV10": {"on_each_member's_sign": {"agree": 2, "disagree": 0}, "on_each_pair's_order": {"agree": 1, "disagree": 0}, "mean_difference": -0.565, "mean_absolute_difference_as_percent_of_the_mean_size": 27.0, "mean_absolute_difference_in_changes_between_members_as_percent_of_their_mean_size": 64.7}, "ωB97M-V against r²SCAN+rVV10": {"on_each_member's_sign": {"agree": 2, "disagree": 0}, "on_each_pair's_order": {"agree": 1, "disagree": 0}, "mean_difference": 0.1, "mean_absolute_difference_as_percent_of_the_mean_size": 5.7, "mean_absolute_difference_in_changes_between_members_as_percent_of_their_mean_size": 47.1}, "RPBE against r²SCAN+rVV10": {"on_each_member's_sign": {"agree": 2, "disagree": 0}, "on_each_pair's_order": {"agree": 1, "disagree": 0}, "mean_difference": -1.35, "mean_absolute_difference_as_percent_of_the_mean_size": 64.4, "mean_absolute_difference_in_changes_between_members_as_percent_of_their_mean_size": 23.5}}}]}